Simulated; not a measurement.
{"formula": "FeTiO3", "space_group": "Cc", "property": "band gap and magnetic moments under pressure", "method": {"name": "r²SCAN+U (U = 2.5 eV on Fe and 1.4 eV on Ti), from cells of slightly less and more volume with the shape and atoms relaxed, at 0 K", "program": "dft", "known_error": "In our tests of r²SCAN on nine mostly stiff crystals without moments, the gap's dE/d ln V was on average 1.0 eV from the measured one and its dE/dP 7 meV per GPa, though a soft crystal's error per GPa can be many times that, and those tests say nothing of a magnet's slopes."}, "notes": ["The remaining notes are on the crystal's structure and ground state.", "The measured crystal that matches it was made under high pressure, and may be only metastable at normal pressure.", "A real form can lie above another if it is made at high pressure or temperature. DFT can also misrank two forms, as r²SCAN puts rutile above anatase, and hcp Co above bcc.", "In our tests on oxides, the gap in r²SCAN with a U missed measured ones by 0.5 eV on average, and was about as often too wide as too narrow.", "r²SCAN+U can choose the wrong magnetic order, or give one to a crystal that really has none.", "With a U, an order of the d orbitals can distort a crystal far more than it really does."], "caution": "The crystal's structure or ground state is in some doubt; see the notes after the results.", "values": {"gap_slope_with_pressure_meV_per_GPa": -13.7, "gap_slope_with_log_volume_eV": 2.43, "least_direct_gap_slope_with_log_volume_eV": 2.83, "log_moment_slope_with_log_volume": 0.05, "hydrostatic_bulk_modulus_GPa": 178}, "measured": ["The measured bulk modulus is 182 ± 7 GPa (quoted by Linton et al., American Mineralogist, 1999).", "Crystals usually soften as they warm, so a modulus that is measured at room temperature tends to lie below the true one at 0 K.", "Measured on FeTiO3 (ilmenite, R-3): bulk modulus 170 GPa.", "Measured on FeTiO3 (ilmenite, R-3): bulk modulus 177 GPa (isothermal, K' fixed at 4, high-pressure X-ray diffraction).", "Measured on TiFeO3 (R-3): bulk modulus 177 GPa (high-pressure X-ray diffraction)."], "structure": {"cell": {"a": 8.855, "b": 5.16, "c": 5.444, "beta": 122.16}, "sites": [["Fe", "4a", 0, 0.2461, 0], ["Ti", "4a", 0.2087, 0.2448, 0.6403], ["O", "4a", 0.1236, 0.4367, 0.833], ["O", "4a", 0.2498, 0.0687, 0.3311], ["O", "4a", 0.4432, 0.3692, 0.8179]], "relaxed_in": "r²SCAN+U (U = 2.5 eV on Fe and 1.4 eV on Ti)", "starting_structure": "a measured one from the Crystallography Open Database"}, "ground_state": {"method": "r²SCAN+U", "program": "dft", "energy_above_hull_meV_per_atom": 25, "band_gap_eV": 1.72, "magnetic_order": "antiferromagnetic"}, "notes_on_the_results": {"notes": ["With 2% less and more volume (steps of 0.02 in ln V), and the shape and atoms relaxed, in the same magnetic order, the pressure changes by +3.77 and −3.35 GPa, which is a bulk modulus of 178 GPa. Each 1% of volume changes a by 0.25%, b by 0.30% and c by 0.34%, and the angles too.", "The r²SCAN+U gap changes by −46 meV when squeezed and by +51 meV when stretched, so dE/d ln V is 2.43 eV and dE/dP is −13.7 meV per GPa.", "The least direct gap changes by −53 meV when squeezed and by +60 meV when stretched, so its dE/d ln V is 2.83 eV and its dE/dP is −15.9 meV per GPa.", "The integral of the spin density's size, which is 0.78 μB per atom, changes by −0.10% when squeezed and by +0.09% when stretched, so d ln m/d ln V is 0.05.", "The remaining notes are on the crystal's structure and ground state.", "The crystal's relaxation began in space group R3c with 10 atoms in the primitive cell, and didn't keep that symmetry.", "The crystal lies 25 meV per atom above another structure of this formula, one from the Materials Project in space group P-1."]}, "run_times": {"this_property": ["r²SCAN+U relaxation in a fixed cell, 7 runs (10 atoms, 392 k-points, spin-polarised): from 53 s (2 steps) to 2.8 min (7 steps) on 16 vCPUs (AMD EPYC), summing to 13 min.", "r²SCAN+U single point with band energies, 3 runs (10 atoms, 392 k-points, spin-polarised): from 33 s (bands at 146 k-points) to 39 s (bands at 131 k-points) on 16 vCPUs (AMD EPYC), summing to 1.8 min.", "Together these used 4.0 vCPU-hours."]}}